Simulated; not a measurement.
{"formula": "Zr3AlN", "space_group": "Cmcm", "property": "surface energy and work function", "of": {"face": "(0 1 0)", "termination": "half a plane of Al, with 2 Zr at 1.39 Å beneath it as cut"}, "method": {"name": "r²SCAN on a slab", "program": "dft", "known_error": "In our r²SCAN tests, work functions were 0.2 eV too low on average and up to 0.7 (37 faces of 16 crystals), and five elements' mean surface energies within 21% of measurement; compounds' are untested."}, "notes": ["The surface stress is rough: in our test on one face of a metal, it went from 0.8 to 1.9 N/m with the mesh and the thickness.", "The cut leaves half of one plane on each side, and a face that ends in a whole plane can have very different values.", "The cut breaks 33.0 Zr–Al (2.91 to 3.43 Å) and 13.2 Zr–Zr (3.39 Å) bonds per nm², for the two new faces together.", "The slab is bare and stoichiometric. A learned potential (PET-OMat) chose its cut and starting positions, from which r²SCAN relaxed it. A reconstruction may have been missed, and no other thickness was tried."], "structure": {"cell": {"a": 3.37, "b": 11.539, "c": 8.996}, "sites": [["Zr", "4c", 0, 0.0451, 0.25], ["Zr", "8f", 0, 0.3733, 0.0423], ["Al", "4c", 0, 0.7474, 0.25], ["N", "4a", 0, 0, 0]], "relaxed_in": "r²SCAN", "starting_structure": "a calculated one from the Materials Project", "slab": {"atoms": 30, "thickness_A": 17.3, "surface_cell": {"a": 3.37, "b": 9.0, "gamma": 90.0}}}, "values": {"surface_energy_J_per_m2": 2.05, "work_function_eV": 3.81, "tensile_surface_stress_averaged_over_directions_N_per_m": 2.6, "outer_atoms_move_out_from_slab_middle_A": {"Al": -0.12}}, "ground_state": {"method": "r²SCAN", "program": "dft", "energy_above_hull_meV_per_atom": 0, "magnetic_order": "none"}, "notes_on_the_results": {"notes": ["Another cut of this face gives 2.13 J/m²."]}, "run_times": {"this_property": ["The learned potential PET-OMat, screening and relaxations of candidate slabs, 3 runs (at most 112 atoms): from 31 s (1 face) to 3.2 min (14 faces) on 16 vCPUs (AMD EPYC), summing to 4.9 min.", "r²SCAN relaxation in a fixed cell, 4 runs (cell with vacuum): from 2.1 min (30 atoms, 55 k-points, 5 steps) to 5.2 min (50 atoms, 25 k-points, 6 steps) on 16 vCPUs (AMD EPYC), summing to 12 min.", "r²SCAN single point, 7 runs: from 19 s (10 atoms, 1,456 k-points) to 1.7 min (50 atoms, 56 k-points, cell with vacuum) on 16 vCPUs, summing to 5.0 min.", "Together these used 5.8 vCPU-hours.", "These runs were for 4 cuts of its faces together."]}}